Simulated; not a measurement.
{"formula": "HgBeS2", "space_group": "Pna2_1", "property": "Bader charges", "method": {"name": "r²SCAN, with Bader's analysis of the density", "program": "our DFT code", "known_error": "In our tests on over 100 crystals, our DFT code's and VASP's mean charges of an element differed by 0.01 e in the median, and by about 0.3 e at most, in perchlorates, where our DFT code's match a calculation with all the electrons."}, "notes": ["A Bader charge is not an oxidation state: in a salt it's usually smaller, and in an alloy it also counts how the atoms share the space.", "Our own script averages the atoms' charges, and gives any maximum of the density on a bond between two like atoms of a non-metal or metalloid to those atoms.", "The values leave out spin–orbit coupling.", "The remaining notes are on the crystal's structure and ground state.", "The gap in r²SCAN is typically 20 to 30% too narrow, by our tests."], "structure": {"cell": {"a": 6.446, "b": 7.65, "c": 6.249}, "sites": [["Hg", "4a", 0.0867, 0.1249, 0], ["Be", "4a", 0.0701, 0.6254, 0.0065], ["S", "4a", 0.0507, 0.5936, 0.6683], ["S", "4a", 0.1122, 0.1553, 0.5956]], "relaxed_in": "r²SCAN", "starting_structure": "a calculated one from the Alexandria database"}, "values": {"mean_charges_e": {"Hg": 0.6, "Be": 1.68, "S": -1.14}, "mean_basin_volumes_Å3": {"Hg": 22.9, "Be": 2.0, "S": 26.0}}, "ground_state": {"method": "r²SCAN", "program": "our DFT code", "energy_above_hull_meV_per_atom": 44, "magnetic_order": "none"}, "run_times": {"this_property": ["Our DFT code, r²SCAN single point with Bader charges (16 atoms, 120 k-points): 31 s on 4 vCPUs (AMD EPYC)."]}}